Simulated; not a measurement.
{"formula": "OsTe2", "space_group": "Pa-3", "property": "relaxed structure and ground state", "method": {"name": "revPBE+D3", "program": "dft", "in_general": "The crystal is relaxed with density functional theory in a plane-wave PAW code, using revPBE+D3, with spin. That is revPBE, a GGA functional, with the D3(BJ) correction for dispersion forces. DFT starts from a learned potential's guess (PET-MAD or PET-OMat) where that lies near the starting structure, and from the starting structure too where the guess goes far. A few collinear magnetic orders are tried wherever a moment survives, and the relaxation keeps the starting symmetry unless such an order lowers it. All this is at 0 K, for perfectly ordered crystals, without zero-point energy, spin–orbit coupling or a Hubbard U."}, "values": {"volume_Å3_per_atom": 21.6, "density_g_per_cm3": 11.41, "formation_energy_eV_per_atom": -0.149, "band_gap_eV": 0.0, "magnetic_order": "none"}, "structure": {"cell": {"a": 6.376}, "sites": [["Os", "4a", 0, 0, 0], ["Te", "8c", 0.3721, 0.3721, 0.3721]], "relaxed_in": "revPBE+D3", "starting_structure": "a measured one from the Crystallography Open Database", "before_relaxation": {"space_group": "Pa-3", "cell": {"a": 6.397}, "sites": [["Os", "4a", 0, 0, 0], ["Te", "8c", 0.3729, 0.3729, 0.3729]]}}, "measured": ["Measured at an unlisted temperature: a = 6.397 Å (Stingl et al., Zeitschrift für Kristallographie 202, 163, 1992; COD 8104490). The relaxed volume is 1.0% smaller. In the measured cell, the relaxed fractional coordinates put every atom within 0.01 Å of its measured place."], "notes_on_the_results": {"notes": ["Relaxed OsTe₂: space group Pa-3, 12 atoms in the primitive cell, 21.60 Å³ per atom, 11.41 g/cm³", "Neighbours: Os has 6 Te at 2.64 Å [OsTe₆ octahedron, angles 85 to 95°]. Te has 3 Os at 2.64 Å and 1 Te at 2.83 Å.", "Formation energy: −0.149 eV per atom, from hcp Os (space group P6_3/mmc) and trigonal Te (space group P3_121).", "Magnetism: no moments. No lower state came from starting with parallel spins.", "Band gap (revPBE+D3): none, as the valence and conduction bands overlap, by at least 0.19 eV. The density of states at the Fermi level, averaged over about 0.1 eV, is 0.05 per eV per atom."]}, "run_times": {"this_calculation": ["revPBE+D3 single point, 5 runs (12 atoms): from 8 s (32 k-points, spin-polarised) to 18 s (128 k-points, spin-polarised, light settings) on 4 vCPUs (AMD EPYC), summing to 60 s.", "revPBE+D3 relaxation (12 atoms, 128 k-points, 5 steps): 12 s on 4 vCPUs (AMD EPYC).", "revPBE+D3 single point with band energies, 2 runs (12 atoms, 250 k-points): 7 s (bands at 9 k-points) and 13 s (bands at 60 k-points) on 4 vCPUs (AMD EPYC).", "revPBE+D3 single point with band energies (12 atoms, 250 k-points, bands at 196 k-points): 9 s on 16 vCPUs (AMD EPYC).", "s-dftd3, D3 dispersion energies at several volumes (12 atoms): 1 s on 4 vCPUs (AMD EPYC).", "Together these used 8.6 vCPU-minutes."]}}